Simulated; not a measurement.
{"material": "amorphous Mg₀.₇Y₀.₃O₁.₁₅ on Si", "family": "amorphous insulators on silicon, germanium and other cubic channels", "design": {"channel": "Si", "host": "Mg", "guest": "Y", "share": 0.3, "nitrogen": 0}, "what": "one periodic stack of amorphous Mg₀.₇Y₀.₃O₁.₁₅ and Si(001), with two interfaces", "formula": "Mg42Y18O85Si88", "method": "A stack is periodic, with two abrupt interfaces on Si(001), and has no native oxide, interlayer, hydrogen or fixed charge. The insulator has just enough extra anions to take the electrons of the faces' cut bonds. The insulator was melted and quenched between the faces by the learned potential PET-MAD, with every mass set to 25 u, under restraints that keep the channel whole, its back bonds free of anions, the anions apart and the film unpolarised. Then r²SCAN relaxed it for up to about eight steps at one k-point, with the channel's inner planes held, and lined up the two sides by the potentials at their atoms. The insulator's edges are medians over 6 cells of the glass alone, which PET-MAD quenched and r²SCAN relaxed. They are from PBE0 with 1/ε∞ of exact exchange, in one snapshot of PET-MAD's zero-point and 300 K vibrations. The channel's edges are HSE06's at r²SCAN's lattice, with the valence edge raised as spin–orbit coupling raises r²SCAN's. The code is our DFT code, but for the channel's lattice and spin–orbit shift and the glass's ε∞, which are VASP's.", "check_against_measurements": {"summary": "This method failed its check, against internal photoemission from one group on 12 channels and photoemission from seven groups on silicon. Between channels, a change in the insulator's conduction edge over the channel's valence edge was 0.68 eV off (root mean square), where 0.5 was allowed and predicting no change gives 0.70. A change of insulator was 0.69 eV off for electrons, against 0.64, and 0.87 for holes, against 0.92. Without silica, both were about twice as far off as predicting no change. Against internal photoemission, the conduction edges of insulators other than silica lay 0.5 eV too low on silicon, on average, and 0.5 eV too high on germanium. Barriers for holes were 0.7 eV too high on average, and Al₂O₃'s and HfO₂'s on silicon 0.9 to 2.3 eV too high. Nine of the alloy channels weren't compared, SiGe among them. The channel's gap, which the barrier for electrons subtracts, is unchecked, as are the density, the permittivity and the bonds.", "properties": {}}, "caveats": ["The potential feels no long-range field, and it sets where the ions near the interface end up, and so the interface's dipole. Melting eight pairs again in r²SCAN moved their mean barriers by up to 0.7 eV, and the standard errors leave that out.", "A stack has a gap if r²SCAN gives it over 0.3 eV at its one k-point. The others are averaged in, and the mean is unsound if they are the majority.", "By our own rule, a cell is partly crystallised if its cations' strongest Bragg peak is over half a perfect crystal's. Glassy ones have 0.15 to 0.4 of it, and some lie between.", "The hybrid's gaps of these glasses can miss those of real films by about 2 eV either way. Silica's is 9.9 eV against a measured 8.9 (Afanas'ev and Stesmans, 2000)."], "against_photoemission": "This very pair wasn't compared. In the check's MgO on Si, the insulator's conduction edge over the channel's valence edge is 0.80 eV below one group's measured value, and the barrier for holes is 0.31 eV above what follows from that group's gap of the insulator. This design may miss by another amount.", "this_stack": {"electron_barrier_ev": 1.756, "hole_barrier_ev": 2.8, "r2scan_gap_at_one_k_point_ev": 1.228}, "mean_of_all_stacks": {"electron_barrier_ev": 1.595, "hole_barrier_ev": 2.962, "percent_with_a_gap": 100.0}, "partly_crystallised": false, "strongest_bragg_peak_of_the_cations": 0.302, "mean_atom_of_the_channel_faces": {"bonds_to_insulator_anions": 2.0, "bonds_to_insulator_cations": 0.125, "bonds_along_the_face": 0.0, "share_with_under_four_bonds": 0.0}, "largest_force_left_ev_angstrom": 0.111, "quench_ps": 14.4, "structure_from_learned_potential": {"lattice_angstrom": [[10.88, 0.0, 0.0], [0.0, 10.88, 0.0], [0.0, 0.0, 31.102]], "sites_fractional": [["Si", 0.9782, 0.9809, 0.4347], ["Si", 0.2716, 0.2826, 0.4346], ["Si", 0.019, 0.5144, 0.4351], ["Si", 0.2153, 0.7307, 0.428], ["Si", 0.513, 0.0098, 0.4486], ["Si", 0.7182, 0.2253, 0.4426], ["Si", 0.4816, 0.4981, 0.4311], ["Si", 0.7772, 0.7682, 0.4448], ["Si", 0.1228, 0.374, 0.391], ["Si", 0.3754, 0.119, 0.3995], ["Si", 0.1104, 0.8747, 0.3879], ["Si", 0.3694, 0.6306, 0.3883], ["Si", 0.624, 0.3717, 0.3952], ["Si", 0.8639, 0.1255, 0.3964], ["Si", 0.6257, 0.8742, 0.4011], ["Si", 0.8702, 0.6248, 0.3963], ["Si", 0.9941, 0.2457, 0.3508], ["Si", 0.2503, 0.0014, 0.3512], ["Si", 0.9908, 0.743, 0.3478], ["Si", 0.2474, 0.4987, 0.3474], ["Si", 0.4968, 0.2456, 0.3516], ["Si", 0.7451, 0.9967, 0.3518], ["Si", 0.5047, 0.7566, 0.351], ["Si", 0.7488, 0.4982, 0.3515], ["Si", 0.125, 0.125, 0.3061], ["Si", 0.375, 0.375, 0.3061], ["Si", 0.125, 0.625, 0.3061], ["Si", 0.375, 0.875, 0.3061], ["Si", 0.625, 0.125, 0.3061], ["Si", 0.875, 0.375, 0.3061], ["Si", 0.625, 0.625, 0.3061], ["Si", 0.875, 0.875, 0.3061], ["Si", 0.0, 0.0, 0.2624], ["Si", 0.25, 0.25, 0.2624], ["Si", 0.0, 0.5, 0.2624], ["Si", 0.25, 0.75, 0.2624], ["Si", 0.5, 0.0, 0.2624], ["Si", 0.75, 0.25, 0.2624], ["Si", 0.5, 0.5, 0.2624], ["Si", 0.75, 0.75, 0.2624], ["Si", 0.125, 0.375, 0.2186], ["Si", 0.375, 0.125, 0.2186], ["Si", 0.125, 0.875, 0.2186], ["Si", 0.375, 0.625, 0.2186], ["Si", 0.625, 0.375, 0.2186], ["Si", 0.875, 0.125, 0.2186], ["Si", 0.625, 0.875, 0.2186], ["Si", 0.875, 0.625, 0.2186], ["Si", 0.0, 0.25, 0.1749], ["Si", 0.25, 0.0, 0.1749], ["Si", 0.0, 0.75, 0.1749], ["Si", 0.25, 0.5, 0.1749], ["Si", 0.5, 0.25, 0.1749], ["Si", 0.75, 0.0, 0.1749], ["Si", 0.5, 0.75, 0.1749], ["Si", 0.75, 0.5, 0.1749], ["Si", 0.125, 0.125, 0.1312], ["Si", 0.375, 0.375, 0.1312], ["Si", 0.125, 0.625, 0.1312], ["Si", 0.375, 0.875, 0.1312], ["Si", 0.625, 0.125, 0.1312], ["Si", 0.875, 0.375, 0.1312], ["Si", 0.625, 0.625, 0.1312], ["Si", 0.875, 0.875, 0.1312], ["Si", 0.0034, 0.999, 0.0864], ["Si", 0.2524, 0.2489, 0.087], ["Si", 0.0023, 0.5004, 0.085], ["Si", 0.2465, 0.7559, 0.0887], ["Si", 0.5037, 0.9968, 0.0884], ["Si", 0.7476, 0.2548, 0.0872], ["Si", 0.5009, 0.5008, 0.086], ["Si", 0.7536, 0.7476, 0.0861], ["Si", 0.1381, 0.3759, 0.0414], ["Si", 0.3802, 0.1218, 0.0453], ["Si", 0.13, 0.8778, 0.0404], ["Si", 0.3779, 0.639, 0.0468], ["Si", 0.6228, 0.376, 0.0395], ["Si", 0.8849, 0.136, 0.046], ["Si", 0.6314, 0.8761, 0.0436], ["Si", 0.8789, 0.6313, 0.039], ["Si", 0.9914, 0.273, 0.9986], ["Si", 0.2737, 0.9902, 0.9982], ["Si", 0.0373, 0.7295, 0.9949], ["Si", 0.2479, 0.5294, 0.0022], ["Si", 0.5222, 0.2169, 0.9991], ["Si", 0.7481, 0.0229, 0.0056], ["Si", 0.4834, 0.7755, 0.0008], ["Si", 0.7708, 0.4825, 0.9976], ["Mg", 0.1156, 0.3012, 0.6016], ["O", 0.5157, 0.5695, 0.4755], ["O", 0.5701, 0.3937, 0.6308], ["Y", 0.1683, 0.9771, 0.6142], ["O", 0.3849, 0.5921, 0.6283], ["O", 0.5343, 0.9068, 0.8167], ["O", 0.4627, 0.2274, 0.9514], ["Mg", 0.5278, 0.2058, 0.7211], ["O", 0.141, 0.6649, 0.642], ["Mg", 0.713, 0.5263, 0.6125], ["O", 0.8351, 0.661, 0.6019], ["Y", 0.6093, 0.2672, 0.5405], ["O", 0.6269, 0.0761, 0.7522], ["O", 0.7158, 0.451, 0.5531], ["Mg", 0.8921, 0.3799, 0.9231], ["Mg", 0.5736, 0.608, 0.8181], ["Mg", 0.1721, 0.8426, 0.8926], ["O", 0.551, 0.6967, 0.5585], ["O", 0.0184, 0.2442, 0.9485], ["O", 0.7664, 0.281, 0.4877], ["Mg", 0.0588, 0.2824, 0.791], ["O", 0.6394, 0.1217, 0.9866], ["O", 0.7616, 0.1837, 0.5874], ["O", 0.2862, 0.309, 0.624], ["O", 0.5054, 0.1201, 0.5732], ["O", 0.4184, 0.7721, 0.6943], ["Y", 0.8579, 0.3629, 0.7152], ["O", 0.7715, 0.2683, 0.8994], ["Mg", 0.2541, 0.3245, 0.6876], ["O", 0.9152, 0.708, 0.6857], ["O", 0.9602, 0.7033, 0.819], ["O", 0.0278, 0.1972, 0.8468], ["Mg", 0.683, 0.6697, 0.9258], ["Y", 0.8956, 0.3748, 0.5378], ["Mg", 0.4161, 0.1546, 0.6356], ["Y", 0.5481, 0.8607, 0.749], ["O", 0.1472, 0.4524, 0.7997], ["O", 0.8113, 0.9954, 0.9594], ["Mg", 0.7686, 0.7651, 0.6548], ["Mg", 0.4116, 0.4259, 0.6014], ["O", 0.1266, 0.1273, 0.7681], ["O", 0.8989, 0.5261, 0.7551], ["O", 0.1252, 0.6095, 0.9919], ["Y", 0.5331, 0.5028, 0.6866], ["O", 0.5965, 0.1384, 0.6601], ["O", 0.7419, 0.5117, 0.9471], ["O", 0.1727, 0.6394, 0.8774], ["O", 0.5312, 0.7081, 0.9579], ["Y", 0.1269, 0.8771, 0.5199], ["Mg", 0.7122, 0.1179, 0.9249], ["Mg", 0.0742, 0.5072, 0.7419], ["O", 0.0565, 0.0295, 0.4756], ["O", 0.9545, 0.4859, 0.877], ["O", 0.8825, 0.3798, 0.9895], ["Mg", 0.086, 0.57, 0.5248], ["Y", 0.4064, 0.7233, 0.5128], ["O", 0.6327, 0.6448, 0.6548], ["O", 0.0321, 0.7735, 0.9448], ["O", 0.4653, 0.9457, 0.4928], ["O", 0.3505, 0.836, 0.8906], ["Mg", 0.131, 0.4504, 0.867], ["Y", 0.4278, 0.0014, 0.9149], ["Mg", 0.6414, 0.0513, 0.6046], ["O", 0.1464, 0.9295, 0.6831], ["O", 0.0417, 0.4697, 0.5795], ["Y", 0.0314, 0.0007, 0.8186], ["Mg", 0.643, 0.5849, 0.5207], ["O", 0.9353, 0.9533, 0.7545], ["Mg", 0.3587, 0.3596, 0.9316], ["Mg", 0.9302, 0.111, 0.5899], ["Mg", 0.8724, 0.5323, 0.8189], ["Mg", 0.3914, 0.001, 0.5507], ["Mg", 0.357, 0.9287, 0.8213], ["O", 0.4688, 0.4331, 0.8876], ["O", 0.0105, 0.7259, 0.5304], ["O", 0.063, 0.1412, 0.635], ["Mg", 0.9755, 0.5807, 0.6294], ["O", 0.3765, 0.3934, 0.4459], ["O", 0.3196, 0.5111, 0.9573], ["O", 0.2319, 0.312, 0.8902], ["O", 0.6946, 0.8854, 0.6107], ["O", 0.2655, 0.572, 0.5325], ["O", 0.9855, 0.9425, 0.575], ["Mg", 0.6779, 0.3415, 0.7889], ["O", 0.1269, 0.6178, 0.4464], ["O", 0.6996, 0.4807, 0.8269], ["O", 0.8276, 0.418, 0.6486], ["O", 0.2946, 0.8136, 0.5646], ["O", 0.8417, 0.1537, 0.7013], ["O", 0.2408, 0.0474, 0.9514], ["O", 0.3873, 0.5978, 0.8099], ["Mg", 0.3024, 0.1322, 0.7575], ["Mg", 0.3245, 0.4172, 0.5083], ["Mg", 0.1167, 0.1574, 0.9038], ["O", 0.221, 0.0464, 0.5483], ["O", 0.5831, 0.6856, 0.8741], ["O", 0.0725, 0.3395, 0.7151], ["Mg", 0.3271, 0.9347, 0.6949], ["O", 0.6157, 0.0059, 0.8916], ["O", 0.7995, 0.0326, 0.8286], ["Mg", 0.5941, 0.0743, 0.8273], ["O", 0.3393, 0.4758, 0.7102], ["Y", 0.6984, 0.8435, 0.8503], ["O", 0.1576, 0.6648, 0.7347], ["O", 0.2243, 0.2751, 0.4842], ["Mg", 0.8483, 0.2059, 0.8466], ["O", 0.3754, 0.2884, 0.7773], ["O", 0.8518, 0.2678, 0.7849], ["O", 0.0475, 0.9768, 0.8906], ["O", 0.7435, 0.7168, 0.4924], ["O", 0.0171, 0.227, 0.553], ["O", 0.3548, 0.1728, 0.6979], ["Y", 0.8392, 0.8003, 0.5568], ["O", 0.3898, 0.891, 0.9847], ["O", 0.595, 0.25, 0.8342], ["Mg", 0.7076, 0.2772, 0.6402], ["Y", 0.1756, 0.6844, 0.8068], ["Mg", 0.6418, 0.384, 0.878], ["O", 0.3647, 0.9645, 0.7562], ["Mg", 0.127, 0.1557, 0.5128], ["O", 0.6347, 0.3622, 0.7272], ["Mg", 0.0791, 0.7653, 0.689], ["O", 0.258, 0.8019, 0.4711], ["O", 0.7134, 0.863, 0.7068], ["O", 0.4556, 0.3784, 0.5437], ["Mg", 0.8059, 0.089, 0.7669], ["Y", 0.4987, 0.77, 0.6239], ["O", 0.8795, 0.8789, 0.4547], ["O", 0.3765, 0.085, 0.8536], ["Mg", 0.7061, 0.0359, 0.694], ["Mg", 0.9198, 0.9013, 0.9249], ["Y", 0.3939, 0.2789, 0.8451], ["Mg", 0.2444, 0.6458, 0.5921], ["Y", 0.3971, 0.6363, 0.8967], ["Mg", 0.3254, 0.4612, 0.773], ["O", 0.1861, 0.8725, 0.8246], ["O", 0.9863, 0.4679, 0.4836], ["O", 0.6081, 0.1282, 0.4611], ["O", 0.8209, 0.765, 0.9009], ["Mg", 0.2869, 0.6363, 0.6849], ["O", 0.6791, 0.729, 0.7853], ["Y", 0.0341, 0.0888, 0.7065], ["Mg", 0.9755, 0.6657, 0.8869], ["Y", 0.8571, 0.751, 0.7514], ["O", 0.3693, 0.9731, 0.6314]]}, "structure_after_r2scan": {"lattice_angstrom": [[10.88, 0.0, 0.0], [0.0, 10.88, 0.0], [0.0, 0.0, 31.102]], "sites_fractional": [["Si", 0.9789, 0.9784, 0.4344], ["Si", 0.2711, 0.2806, 0.4339], ["Si", 0.0213, 0.5129, 0.435], ["Si", 0.2165, 0.7295, 0.4276], ["Si", 0.5136, 0.0072, 0.4474], ["Si", 0.7181, 0.2221, 0.4425], ["Si", 0.4818, 0.4954, 0.4305], ["Si", 0.7793, 0.7656, 0.4443], ["Si", 0.1227, 0.3725, 0.3906], ["Si", 0.3752, 0.1169, 0.3994], ["Si", 0.1114, 0.8734, 0.3876], ["Si", 0.371, 0.6299, 0.3882], ["Si", 0.6248, 0.3698, 0.3954], ["Si", 0.8645, 0.1239, 0.3965], ["Si", 0.6275, 0.8723, 0.4008], ["Si", 0.8716, 0.6223, 0.3963], ["Si", 0.9937, 0.2449, 0.3505], ["Si", 0.2502, 0.0008, 0.3507], ["Si", 0.9908, 0.7422, 0.3477], ["Si", 0.2474, 0.4984, 0.3473], ["Si", 0.4966, 0.2448, 0.3514], ["Si", 0.7457, 0.9959, 0.3515], ["Si", 0.5051, 0.7562, 0.3506], ["Si", 0.7486, 0.4972, 0.3512], ["Si", 0.125, 0.125, 0.3061], ["Si", 0.375, 0.375, 0.3061], ["Si", 0.125, 0.625, 0.3061], ["Si", 0.375, 0.875, 0.3061], ["Si", 0.625, 0.125, 0.3061], ["Si", 0.875, 0.375, 0.3061], ["Si", 0.625, 0.625, 0.3061], ["Si", 0.875, 0.875, 0.3061], ["Si", 0.0, 0.0, 0.2624], ["Si", 0.25, 0.25, 0.2624], ["Si", 0.0, 0.5, 0.2624], ["Si", 0.25, 0.75, 0.2624], ["Si", 0.5, 0.0, 0.2624], ["Si", 0.75, 0.25, 0.2624], ["Si", 0.5, 0.5, 0.2624], ["Si", 0.75, 0.75, 0.2624], ["Si", 0.125, 0.375, 0.2186], ["Si", 0.375, 0.125, 0.2186], ["Si", 0.125, 0.875, 0.2186], ["Si", 0.375, 0.625, 0.2186], ["Si", 0.625, 0.375, 0.2186], ["Si", 0.875, 0.125, 0.2186], ["Si", 0.625, 0.875, 0.2186], ["Si", 0.875, 0.625, 0.2186], ["Si", 0.0, 0.25, 0.1749], ["Si", 0.25, 0.0, 0.1749], ["Si", 0.0, 0.75, 0.1749], ["Si", 0.25, 0.5, 0.1749], ["Si", 0.5, 0.25, 0.1749], ["Si", 0.75, 0.0, 0.1749], ["Si", 0.5, 0.75, 0.1749], ["Si", 0.75, 0.5, 0.1749], ["Si", 0.125, 0.125, 0.1312], ["Si", 0.375, 0.375, 0.1312], ["Si", 0.125, 0.625, 0.1312], ["Si", 0.375, 0.875, 0.1312], ["Si", 0.625, 0.125, 0.1312], ["Si", 0.875, 0.375, 0.1312], ["Si", 0.625, 0.625, 0.1312], ["Si", 0.875, 0.875, 0.1312], ["Si", 0.0031, 0.9986, 0.0869], ["Si", 0.2522, 0.2485, 0.0871], ["Si", 0.0033, 0.4986, 0.0848], ["Si", 0.2473, 0.7545, 0.0887], ["Si", 0.5038, 0.9962, 0.0886], ["Si", 0.7479, 0.2536, 0.0874], ["Si", 0.5014, 0.4996, 0.0866], ["Si", 0.7538, 0.7474, 0.0864], ["Si", 0.1367, 0.3724, 0.0403], ["Si", 0.3789, 0.1204, 0.0457], ["Si", 0.1278, 0.8766, 0.0412], ["Si", 0.3785, 0.6355, 0.0472], ["Si", 0.6213, 0.374, 0.0402], ["Si", 0.8838, 0.1331, 0.0462], ["Si", 0.6304, 0.8745, 0.0437], ["Si", 0.8788, 0.6297, 0.0394], ["Si", 0.9868, 0.2683, 0.9979], ["Si", 0.2722, 0.9875, 0.9995], ["Si", 0.0363, 0.7277, 0.9959], ["Si", 0.248, 0.5277, 0.0024], ["Si", 0.5209, 0.2148, 0.9996], ["Si", 0.7462, 0.0218, 0.0058], ["Si", 0.482, 0.7727, 0.0015], ["Si", 0.7702, 0.4803, 0.9992], ["Mg", 0.1152, 0.2888, 0.6025], ["O", 0.5166, 0.5633, 0.4756], ["O", 0.5681, 0.3613, 0.6278], ["Y", 0.1688, 0.9605, 0.6136], ["O", 0.391, 0.5759, 0.6272], ["O", 0.5299, 0.898, 0.8172], ["O", 0.46, 0.2257, 0.9523], ["Mg", 0.5451, 0.1738, 0.7141], ["O", 0.1519, 0.6627, 0.6402], ["Mg", 0.7243, 0.5042, 0.6123], ["O", 0.8401, 0.6451, 0.6007], ["Y", 0.6102, 0.2597, 0.5421], ["O", 0.627, 0.0426, 0.7459], ["O", 0.7176, 0.443, 0.5524], ["Mg", 0.8744, 0.3739, 0.9226], ["Mg", 0.5678, 0.5978, 0.8178], ["Mg", 0.1644, 0.8331, 0.8923], ["O", 0.5528, 0.6941, 0.5571], ["O", 0.0062, 0.2351, 0.9476], ["O", 0.7668, 0.2746, 0.488], ["Mg", 0.1073, 0.2704, 0.7884], ["O", 0.6396, 0.1221, 0.9871], ["O", 0.7634, 0.1673, 0.5856], ["O", 0.2845, 0.2976, 0.6254], ["O", 0.5058, 0.1074, 0.572], ["O", 0.4216, 0.7593, 0.6926], ["Y", 0.8598, 0.3403, 0.7156], ["O", 0.7618, 0.2588, 0.8949], ["Mg", 0.258, 0.3141, 0.6894], ["O", 0.9242, 0.6869, 0.6845], ["O", 0.9512, 0.6913, 0.8178], ["O", 0.0329, 0.1901, 0.8424], ["Mg", 0.6783, 0.6638, 0.9262], ["Y", 0.8979, 0.3667, 0.5368], ["Mg", 0.419, 0.1437, 0.6342], ["Y", 0.5468, 0.8477, 0.749], ["O", 0.1332, 0.4584, 0.8011], ["O", 0.8089, 0.9923, 0.9597], ["Mg", 0.7751, 0.7387, 0.6538], ["Mg", 0.409, 0.4096, 0.6003], ["O", 0.1251, 0.102, 0.7644], ["O", 0.8862, 0.5122, 0.7539], ["O", 0.1278, 0.6109, 0.9922], ["Y", 0.5366, 0.475, 0.6834], ["O", 0.6008, 0.1102, 0.6571], ["O", 0.7392, 0.5087, 0.9489], ["O", 0.16, 0.6328, 0.8778], ["O", 0.5286, 0.7082, 0.9581], ["Y", 0.1253, 0.8712, 0.5192], ["Mg", 0.7088, 0.1107, 0.9241], ["Mg", 0.0618, 0.4994, 0.7424], ["O", 0.0572, 0.026, 0.4754], ["O", 0.9413, 0.4769, 0.8769], ["O", 0.8799, 0.3766, 0.9899], ["Mg", 0.0901, 0.5612, 0.5255], ["Y", 0.4092, 0.7206, 0.5108], ["O", 0.6382, 0.6187, 0.6527], ["O", 0.0276, 0.7716, 0.946], ["O", 0.4672, 0.9405, 0.4914], ["O", 0.3427, 0.8246, 0.8919], ["Mg", 0.1181, 0.444, 0.8676], ["Y", 0.4206, 0.9886, 0.9157], ["Mg", 0.6433, 0.0343, 0.601], ["O", 0.1461, 0.9144, 0.6829], ["O", 0.0457, 0.4599, 0.5796], ["Y", 0.0275, 0.9907, 0.8166], ["Mg", 0.6447, 0.579, 0.5205], ["O", 0.927, 0.9362, 0.7536], ["Mg", 0.3524, 0.354, 0.9319], ["Mg", 0.9326, 0.0999, 0.5889], ["Mg", 0.8643, 0.518, 0.8176], ["Mg", 0.3892, 0.9903, 0.5504], ["Mg", 0.3518, 0.9181, 0.8208], ["O", 0.4582, 0.4216, 0.8857], ["O", 0.0141, 0.7162, 0.5315], ["O", 0.0638, 0.1258, 0.6348], ["Mg", 0.9895, 0.5796, 0.6267], ["O", 0.3754, 0.3918, 0.4447], ["O", 0.3184, 0.5082, 0.9573], ["O", 0.2203, 0.3069, 0.8922], ["O", 0.7018, 0.8714, 0.6128], ["O", 0.2694, 0.5671, 0.5314], ["O", 0.9837, 0.931, 0.5742], ["Mg", 0.6672, 0.328, 0.7857], ["O", 0.1282, 0.617, 0.446], ["O", 0.69, 0.4662, 0.8241], ["O", 0.8244, 0.3923, 0.6492], ["O", 0.2973, 0.8082, 0.563], ["O", 0.8376, 0.1329, 0.6973], ["O", 0.2381, 0.0433, 0.9527], ["O", 0.3798, 0.5917, 0.8113], ["Mg", 0.302, 0.1167, 0.7551], ["Mg", 0.3264, 0.4129, 0.5071], ["Mg", 0.1082, 0.1503, 0.9029], ["O", 0.2192, 0.0385, 0.5484], ["O", 0.5793, 0.6739, 0.8741], ["O", 0.0767, 0.3305, 0.7173], ["Mg", 0.3271, 0.9165, 0.6937], ["O", 0.6088, 0.998, 0.893], ["O", 0.7932, 0.0238, 0.8286], ["Mg", 0.5866, 0.064, 0.8315], ["O", 0.3483, 0.4632, 0.7109], ["Y", 0.6958, 0.833, 0.8492], ["O", 0.1627, 0.6462, 0.7345], ["O", 0.224, 0.2716, 0.4835], ["Mg", 0.8528, 0.1989, 0.8429], ["O", 0.3009, 0.2818, 0.7828], ["O", 0.8301, 0.2478, 0.7818], ["O", 0.0416, 0.9708, 0.8894], ["O", 0.7458, 0.7119, 0.4918], ["O", 0.0177, 0.2191, 0.553], ["O", 0.3683, 0.1699, 0.6992], ["Y", 0.8417, 0.7887, 0.5565], ["O", 0.3867, 0.8872, 0.9863], ["O", 0.5694, 0.2396, 0.8276], ["Mg", 0.713, 0.2504, 0.6406], ["Y", 0.1661, 0.6746, 0.8073], ["Mg", 0.6264, 0.3669, 0.8726], ["O", 0.3631, 0.9499, 0.755], ["Mg", 0.1294, 0.1505, 0.5127], ["O", 0.632, 0.3362, 0.7238], ["Mg", 0.0855, 0.7495, 0.6898], ["O", 0.2586, 0.8004, 0.4708], ["O", 0.7124, 0.8298, 0.7052], ["O", 0.4532, 0.3662, 0.5427], ["Mg", 0.796, 0.0706, 0.7653], ["Y", 0.51, 0.7516, 0.6244], ["O", 0.882, 0.8753, 0.4551], ["O", 0.3678, 0.0724, 0.855], ["Mg", 0.7137, 0.9999, 0.6882], ["Mg", 0.915, 0.8962, 0.9247], ["Y", 0.3733, 0.2662, 0.8456], ["Mg", 0.2557, 0.6411, 0.5905], ["Y", 0.3917, 0.6271, 0.8954], ["Mg", 0.3117, 0.4616, 0.7729], ["O", 0.1805, 0.8632, 0.8247], ["O", 0.9892, 0.4634, 0.4833], ["O", 0.6083, 0.1248, 0.4606], ["O", 0.8159, 0.7593, 0.9011], ["Mg", 0.2947, 0.6214, 0.6838], ["O", 0.6755, 0.7184, 0.7864], ["Y", 0.0292, 0.0673, 0.7052], ["Mg", 0.9651, 0.6569, 0.8853], ["Y", 0.8508, 0.7337, 0.7499], ["O", 0.3655, 0.9654, 0.6317]]}, "definitions": "The barrier for holes is the channel's valence edge less the insulator's, and that for electrons is the insulator's conduction edge less the channel's. By our own rule, the glass's valence edge passes over one filled level for every 20 anions, which in oxides usually puts it 0.2 to 0.7 eV under the highest, and with nitrogen can put it further. Its conduction edge passes over up to as many empty levels that are spread over fewer than ten atoms.", "run_times": ["r²SCAN and HSE06 on the channel's crystal in our DFT code (8 atoms): 26 s on 16 vCPUs (Intel Xeon).", "melt, quench and vibrations of the glass with PET-MAD, 6 runs (116 atoms): 1,567 to 2,259 s each on 4 vCPUs (AMD EPYC).", "r²SCAN relaxation of the glass in our DFT code, 6 runs (116 atoms): 139 to 597 s each on 16 vCPUs (AMD EPYC, Intel Xeon).", "levels of the glass in our DFT code, once with HSE06 and twice with dielectric-dependent PBE0, 6 runs (116 atoms): 293 to 658 s each on 16 vCPUs (AMD EPYC, Intel Xeon).", "melt and quench of the insulator on the channel with PET-MAD, 10 runs (233 atoms): 1,091 to 3,109 s each on 16 vCPUs (AMD EPYC, Intel Xeon).", "r²SCAN relaxation of the stack in our DFT code, 10 runs (233 atoms): 112 to 345 s each on 16 vCPUs (AMD EPYC, Intel Xeon)."]}